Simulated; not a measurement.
{"title": "HF turning PH₂ into PH₃, on InP(100)-(2×2), ending in P dimers with one H each (after 1 HF)", "sort": "an anion's removal by an acid", "process": "chemical etching, by neutral molecules or atoms in a vacuum, with no ions, light or solvent", "equation": "*In + *PH₂ + HF(g) → *In–F + PH₃(g)", "notation": "A star marks an atom that is bound to the rest of the solid, a dot a dangling bond, and (g) one molecule or atom in the gas. A cation is written with every halogen that touches it, shared ones included, and without its other anions, so that isn't its valence.", "surface": "InP(100)-(2×2), ending in P dimers with one H each. The surface had already been through *In + *PH + HF(g) → *In–F + *PH–H. Each earlier step gave the lowest such product that a search found, whatever its barrier.", "molecules": ["HF, hydrogen fluoride"], "series": [{"series": "A molecule parts over two of the surface's atoms (the etchant: HX; the proton's relay: none; the surface: InP(100)-(2×2), ending in P dimers with one H each; the earlier steps: 1 × HX on one P; the atoms to which its halves are drawn: In and PH₂)", "what_changes": "the halogen X", "here": "F"}], "method": {"slab": "The slab was cut from the bulk crystal, with 9 atomic layers and a back of P dimers with one H each, which fills its bands. The lowest 4 layers and their H are held. For this record DFT relaxed all but the 36 held atoms of the slab's 82 (In₃₂P₄₀H₉F), in a periodic cell of 11.77 by 11.77 Å at 90° (1.39 nm²) that is 30 Å high.", "dft": "Plane-wave PAW DFT, with a cutoff of 570 eV (around which the plane waves fade out), a 2×2 mesh of k-points shifted from Γ by 0.5 and 0.5 of a step, Gaussian smearing of 0.01 eV and a dipole correction. Each gas is one molecule in a box, at the same cutoff. Structures were converged on r²SCAN+rVV10's own forces, to 0.03 eV/Å unless a doubt says otherwise, by our optimiser, in which a learned potential only chooses the next point. Each energy is then a single point with a search for lower electronic states, magnetic ones included. The values in HSE06-D3(BJ), rev-vdW-DF2 and RPBE are such single points on r²SCAN+rVV10's structures, and not those methods' own minima or saddles. RPBE has no dispersion term, so can put a state that dispersion binds, as it does a large adsorbed molecule, far too high.", "search": "Paths were searched with the potential PET-MAD (PET-MAD-S 1.6, learned from r²SCAN without spin), with D3(BJ) added. From 4 choices of reacting atoms it relaxed 102 poses with the bonds half made, tried to climb from 8 of them to saddles, and drove the bonds from 10 other starts, and found 13 paths, repeats included. The choices were of these sorts: over two bonded atoms; over two atoms that aren't bonded. 4 of the lowest paths were then tried in DFT. The record gives one that runs downhill from the gas if there is one, and otherwise the lowest, preferring those without side reactions. Each saddle has a negative curvature in DFT, and was followed down on both sides. A lower path, or another reaction altogether, may exist. Any barrier between the gas and the path's start wasn't searched for in DFT. Beside those counts, a second search from 25 new starts, with another learned potential, offered DFT two further paths. The lowest product was also sought by a second search, from new starts.", "zero_point_terms": "They are harmonic, from the vibrations of 17 atoms at and around the reacting bonds, with all the others held.", "warnings": "The optimiser's points go through the program's interface for dynamics, which can warn of a trajectory's energy whenever the search jumps to an unrelated structure. A real change of electronic state at a given structure shows against its single point, and is then listed as a doubt."}, "known_errors": ["This sort of step hasn't been checked against measurements. Where 17 saddles from the same search were set against experiments, mostly for small molecules on silicon and metals, r²SCAN+rVV10's energy from the gas was off by 0.38 eV on average (70% of their mean size), and too low in 16.", "In a random 44 steps with a whole barrier, a harder search from another seed moved that by a mean 0.04 eV (3%), and lowered no highest saddle by over 0.05 eV, but in two it found only a barrier 0.3 or 0.5 eV (5 or 48%) higher. Of eight with a partial or stray path, it lowered one by 1.05 eV (75% of those barriers' mean). Of 11 with no barrier, it gave a saddle in one. ", "Energies are electronic ones, extrapolated to no smearing, with no zero-point, thermal or entropy terms and no spin–orbit coupling. They hold for this slab and coverage, and the slab's size wasn't varied for this case.", "A surface that earlier steps prepared may not be in its lowest form. "], "doubts": ["Some of these results are doubtful; see the notes after them."], "reacting_bonds": {"mechanism_searched": "The molecule's F goes to In. Its H goes to PH₂, which leaves as PH₃.", "site_and_mechanism": "over two atoms that aren't bonded", "bonds_to_form": ["In60–F83", "P65–H84"], "bonds_to_break": ["F83–H84"], "bonds_free_to_break_or_stay": ["P65–In61", "P65–P68"]}, "outcome": "One saddle was found on the path. The step's largest rise is from the adsorbed complex to the products apart. The path's end is barely a minimum, and would hardly last.", "values": [{"quantity": "barrier", "definition": "The energy of the saddle less that of the adsorbed complex. The path itself starts 0.14 eV above the latter, and no barrier between those two was calculated.", "eV": {"r²SCAN+rVV10": 0.42, "HSE06-D3(BJ)": 0.58, "rev-vdW-DF2": 0.52, "RPBE": 0.43}, "agreement": "The slab's 3 methods with dispersion span 0.16 eV, or 38% of r²SCAN+rVV10's value.", "zero_point_term_to_add_eV": {"r²SCAN+rVV10": -0.02}}, {"quantity": "saddle's energy from the gas", "definition": "The energy of the saddle less that of the reactants apart. It's negative where the saddle lies below the gas's level.", "eV": {"r²SCAN+rVV10": -0.15, "HSE06-D3(BJ)": 0.08, "rev-vdW-DF2": 0.0, "RPBE": 0.24}, "agreement": "The slab's 3 methods with dispersion disagree on the sign, and span 0.23 eV, or 153% of r²SCAN+rVV10's value. RPBE, without dispersion, has the opposite sign to r²SCAN+rVV10.", "zero_point_term_to_add_eV": {"r²SCAN+rVV10": 0.05}}, {"quantity": "reverse barrier", "definition": "The energy of the saddle less that of the path's end.", "eV": {"r²SCAN+rVV10": 0.0, "HSE06-D3(BJ)": -0.01, "rev-vdW-DF2": 0.02, "RPBE": 0.05}, "agreement": "The slab's 3 methods with dispersion lie on both sides of zero, and span 0.03 eV.", "zero_point_term_to_add_eV": {"r²SCAN+rVV10": 0.0}}, {"quantity": "largest rise", "definition": "Each method's own largest rise from one state to a later one, between the reactants and the products, among the states that it calculated. In r²SCAN+rVV10 it's from the adsorbed complex to the products apart. In r²SCAN+rVV10 its surface after the step lies 0.34 eV above the lowest product found, so a better way to the gas may need up to that much less.", "eV": {"r²SCAN+rVV10": 2.42, "HSE06-D3(BJ)": 3.04, "RPBE": 1.59}, "zero_point_term_to_add_eV": {"r²SCAN+rVV10": -0.17}}, {"quantity": "adsorption energy", "definition": "The energy of the adsorbed complex less that of the reactants apart. It's negative where the gas binds, before it reacts. Only places near the reacting sites were searched.", "eV": {"HSE06-D3(BJ)": -0.5, "rev-vdW-DF2": -0.52, "RPBE": -0.18}, "zero_point_term_to_add_eV": {"r²SCAN+rVV10": 0.08}}, {"quantity": "reaction energy", "definition": "The energy of the products apart less that of the reactants apart. It's negative where the step releases energy. The surface after was relaxed from this path's end, and may not be in its lowest form.", "eV": {"r²SCAN+rVV10": 1.85, "HSE06-D3(BJ)": 2.54, "RPBE": 1.4}, "zero_point_term_to_add_eV": {"r²SCAN+rVV10": -0.09}}, {"quantity": "reaction energy to the lowest product found", "definition": "The same equation's energy, to the lowest product of a separate search over sites and conformers, which a learned potential proposed and DFT relaxed. No path to that product was calculated. This case's series take this value. Its route or site: over two bonded atoms. In it In61 is bonded to F83, F81, P50, P66 and P53; P68 is bonded to P56, In64 and In63; F83 is bonded to In61 and In58. The lowest product also has P56–P68 formed, which its energy includes.", "eV": {"r²SCAN+rVV10": 1.5, "HSE06-D3(BJ)": 1.97, "rev-vdW-DF2": 1.3, "RPBE": 1.02}, "agreement": "The slab's 3 methods with dispersion agree on the sign, and span 0.67 eV, or 45% of r²SCAN+rVV10's value. RPBE, without dispersion, has the same sign as r²SCAN+rVV10."}, {"quantity": "reaction energy before anything leaves", "definition": "The energy of the path's end less that of the reactants apart.", "eV": {"r²SCAN+rVV10": -0.16, "HSE06-D3(BJ)": 0.08, "rev-vdW-DF2": -0.02, "RPBE": 0.19}, "agreement": "The slab's 3 methods with dispersion disagree on the sign, and span 0.24 eV, or 150% of r²SCAN+rVV10's value. RPBE, without dispersion, has the opposite sign to r²SCAN+rVV10.", "zero_point_term_to_add_eV": {"r²SCAN+rVV10": 0.05}}, {"quantity": "desorption energy of what leaves", "definition": "The energy of the products apart less that of the path's end. It includes the surface's relaxation afterwards, and no barrier to it was searched for. In r²SCAN+rVV10 its surface after the step lies 0.34 eV above the lowest product found, so a better way to the gas may need up to that much less.", "eV": {"r²SCAN+rVV10": 2.0, "HSE06-D3(BJ)": 2.46, "RPBE": 1.21}, "zero_point_term_to_add_eV": {"r²SCAN+rVV10": -0.15}}], "rate_constants": {"about": "log₁₀ of rates in s⁻¹ over one saddle at one site, by harmonic transition-state theory. Each takes its method's energies, and r²SCAN+rVV10's quantum vibrations of the atoms that the zero-point terms cover, with those under 50 cm⁻¹ raised to that. The spread is that of the methods with dispersion. It isn't the whole error, since tunnelling, other paths, anharmonic motion and the other atoms' entropy are left out. None is given where a barrier is too low for the theory, or from a molecule that the method binds by under 3kT. They haven't been checked against measurements, and aren't rates of growth or etching.", "tables": [{"of": "From the gas over the saddle. It's for a free site and an ideal gas at 1 Torr, and holds while adsorbed molecules mostly desorb again. None is given where they would mostly fill the site. The products lie above this saddle, so the whole step can be far slower.", "rates": [{"celsius": 25, "log10_per_second": {"r²SCAN+rVV10": 4.6, "HSE06-D3(BJ)": 0.7, "rev-vdW-DF2": 2.0, "RPBE": -2.1}, "spread_in_decades": 3.9}, {"celsius": 250, "log10_per_second": {"r²SCAN+rVV10": 3.7, "HSE06-D3(BJ)": 1.4, "rev-vdW-DF2": 2.2, "RPBE": -0.2}, "spread_in_decades": 2.3}, {"celsius": 600, "log10_per_second": {"r²SCAN+rVV10": 3.2, "HSE06-D3(BJ)": 1.9, "rev-vdW-DF2": 2.3, "RPBE": 0.9}, "spread_in_decades": 1.3}]}, {"of": "From the adsorbed complex over the saddle. The molecule can desorb instead, so this doesn't rank gases by how readily they react. The products lie above this saddle, so the whole step can be far slower.", "rates": [{"celsius": 25, "log10_per_second": {"r²SCAN+rVV10": 5.3, "HSE06-D3(BJ)": 2.6, "rev-vdW-DF2": 3.6, "RPBE": 5.1}, "spread_in_decades": 2.7}, {"celsius": 250, "log10_per_second": {"r²SCAN+rVV10": 8.1, "HSE06-D3(BJ)": 6.6, "rev-vdW-DF2": 7.1, "RPBE": null}, "spread_in_decades": 1.5}, {"celsius": 600, "log10_per_second": {"r²SCAN+rVV10": 9.6, "HSE06-D3(BJ)": 8.7, "rev-vdW-DF2": 9.0, "RPBE": null}, "spread_in_decades": 0.9}]}]}, "notes": ["HSE06-D3(BJ)'s values are less sure, since the program warned of the surface after the step (gap may close)."], "states": {"about": "All of these are r²SCAN+rVV10's, unless a key names another method. An atom's number is its place in the cell, and a bonded neighbour is any atom within about 1.3 times the sum of the covalent radii, which at a saddle can be a mere contact. Energies count from the surface before the step, with any arriving gas far away. An imaginary wavenumber is from DFT's curvature along a direction that the optimiser's model gave, so its size is a lower limit. Stiff vibrations are the harmonic ones above 1300 cm⁻¹, of the atoms around the reacting bonds alone. Bader's charges are left out where their basins were doubtful, and on a slab with covalent bonds between like atoms, where their signs can mislead. Löwdin's are on another scale, and are too positive by the electrons that their orbitals miss, as their mean shows. Atoms' moments are Hirshfeld's. A slab's gap and edges are those of the whole thin slab at its k-points, surface states and underside included, so they aren't the material's own. Those points omit Γ, so they can overstate even the slab's gap, and serve only to compare states. Where a molecule has no bound empty level, its LUMO is a state of its box. The dipole is the whole cell's, and is positive where its positive end is on top.", "in_order": [{"state": "the surface before the step", "is": "a minimum", "lengths_Å": {"P65–In61": 3.01, "P65–P68": 2.21}, "stiff_vibrations_per_cm": [2371, 2386], "bonded_neighbours_Å": {"In60": "F81 2.16, P52 2.52, P49 2.55, P72 2.58", "In61": "F81 2.23, P53 2.54, P66 2.61, P50 2.66, P65 3.01", "P65": "H82 1.42, H77 1.42, P68 2.21, In61 3.01", "P68": "P65 2.21, In64 2.54, In63 2.55"}, "loewdin_charges_e": {"In60": 0.56, "In61": 0.51, "P65": 0.23, "P68": -0.24, "mean of all atoms": 0.03}, "gap_eV": {"r²SCAN+rVV10": 1.34, "HSE06-D3(BJ)": 1.76}, "band_edges_from_the_vacuum_eV": {"r²SCAN+rVV10": {"highest_filled": -4.94, "lowest_empty": -3.6}, "HSE06-D3(BJ)": {"highest_filled": -5.18, "lowest_empty": -3.42}}, "dipole_e_Å": 0.08}, {"state": "the arriving gas", "is": "a molecule of HF", "lengths_Å": {"F83–H84": 0.92}, "stiff_vibrations_per_cm": [4095], "bonded_neighbours_Å": {"F83": "H84 0.92", "H84": "F83 0.92"}, "loewdin_charges_e": {"F83": -0.46, "H84": 0.53, "mean of all atoms": 0.04}, "homo_lumo_gap_eV": {"r²SCAN+rVV10": 9.73, "HSE06-D3(BJ)": 10.74}}, {"state": "the adsorbed complex", "is": "a minimum off the path, the lowest that was found with the gas whole, which may lie at another site", "lengths_Å": {"F83–H84": 0.96, "H84–F81": 1.48, "F83–F81": 2.44}, "stiff_vibrations_per_cm": [2377, 2393, 3243], "bonded_neighbours_Å": {"F81": "In60 2.21, In61 2.37", "F83": "H84 0.96", "H84": "F83 0.96"}, "loewdin_charges_e": {"F81": -0.51, "F83": -0.48, "H84": 0.46, "mean of all atoms": 0.03}, "gap_eV": {"r²SCAN+rVV10": 1.34, "HSE06-D3(BJ)": 1.76}, "dipole_e_Å": -0.02}, {"state": "the path's start", "is": "a minimum", "energy_eV": -0.43, "lengths_Å": {"In60–F83": 2.57, "P65–H84": 2.15, "F83–H84": 0.97, "P65–In61": 4.22, "P65–P68": 2.22}}, {"state": "the saddle", "is": "a saddle", "energy_eV": -0.15, "lengths_Å": {"In60–F83": 2.02, "P65–H84": 1.41, "F83–H84": 2.5, "P65–In61": 4.2, "P65–P68": 2.13}, "angles_deg": {"H84–F83–In60": 77, "F83–H84–P65": 147, "In61–P65–H84": 83, "P68–P65–H84": 122}, "imaginary_wavenumber_per_cm": 30, "stiff_vibrations_per_cm": [2414, 2435, 2444], "bonded_neighbours_Å": {"In60": "F83 2.02, F81 2.32, P49 2.60, P52 2.64, P72 2.65", "In61": "F81 2.13, P53 2.51, P50 2.55, P66 2.58", "P65": "H77 1.41, H82 1.41, H84 1.41, P68 2.13", "P68": "P65 2.13, In64 2.59, In63 2.60", "F83": "In60 2.02", "H84": "P65 1.41"}, "loewdin_charges_e": {"In60": 0.74, "P65": 0.66, "P68": -0.29, "F83": -0.59, "H84": 0.07, "mean of all atoms": 0.03}, "gap_eV": {"r²SCAN+rVV10": 1.33, "HSE06-D3(BJ)": 1.74}, "dipole_e_Å": 0.18}, {"state": "the path's end", "is": "a minimum", "energy_eV": -0.16, "lengths_Å": {"In60–F83": 2.03, "P65–H84": 1.41, "F83–H84": 3.1, "P65–In61": 4.25, "P65–P68": 2.12}, "stiff_vibrations_per_cm": [2418, 2437, 2440], "bonded_neighbours_Å": {"In60": "F83 2.03, F81 2.28, P49 2.60, P72 2.65, P52 2.67", "In61": "F81 2.15, P53 2.51, P50 2.55, P66 2.59", "P65": "H77 1.41, H84 1.41, H82 1.41, P68 2.12", "P68": "P65 2.12, In64 2.60, In63 2.61", "F83": "In60 2.03", "H84": "P65 1.41"}, "loewdin_charges_e": {"In60": 0.75, "In61": 0.56, "P65": 0.66, "P68": -0.29, "F83": -0.59, "H84": 0.05, "mean of all atoms": 0.03}, "gap_eV": {"r²SCAN+rVV10": 1.33, "HSE06-D3(BJ)": 1.74}, "dipole_e_Å": 0.22}, {"state": "the surface after the step", "is": "a minimum", "lengths_Å": {"In60–F83": 2.21}, "bonded_neighbours_Å": {"In60": "F81 2.19, F83 2.21, P49 2.56, P72 2.64, P52 2.76", "In61": "F81 2.19, P53 2.52, P50 2.58, P66 2.61", "P68": "In63 2.52, In64 2.53", "F83": "In60 2.21, In57 2.32"}, "loewdin_charges_e": {"In60": 0.77, "In61": 0.59, "P68": -0.19, "F83": -0.55, "mean of all atoms": 0.03}, "moments_muB": {"cell": 2.0, "P68": 0.87}, "gap_eV": {"r²SCAN+rVV10": 0.07, "HSE06-D3(BJ)": 0.09}, "dipole_e_Å": -0.48, "other_bonds_since_the_reactants": "In57–F83 formed"}, {"state": "the leaving gas", "is": "a molecule of PH₃", "lengths_Å": {"P65–H84": 1.42}, "stiff_vibrations_per_cm": [2398, 2404, 2404], "bonded_neighbours_Å": {"P65": "H84 1.42, H77 1.42, H82 1.42", "H84": "P65 1.42"}, "loewdin_charges_e": {"P65": 0.06, "H84": 0.04, "mean of all atoms": 0.05}, "homo_lumo_gap_eV": {"r²SCAN+rVV10": 6.77, "HSE06-D3(BJ)": 6.92}}]}, "structures": {"about": "Positions in Å of the reacting groups and the atoms that hold them, with the vacuum along +z. The minima and saddles are r²SCAN+rVV10's. The slab is periodic in its plane, so two bonded atoms may be printed a cell apart.", "the path's start": "P49 7.30 4.45 16.11; P50 10.25 7.43 16.11; P52 10.35 1.53 15.74; P53 13.27 4.32 15.70; In60 8.87 2.84 17.37; In61 11.95 5.86 17.18; In63 11.76 0.20 17.39; In64 14.52 2.93 17.43; P65 11.93 2.76 20.05; P66 13.75 6.68 18.84; P68 13.32 1.36 19.03; P72 8.04 0.89 18.87; H77 12.71 3.95 20.05; F81 10.52 4.30 17.64; H82 12.25 2.42 21.39; F83 9.03 3.84 19.73; H84 9.92 3.50 19.87", "the saddle": "P49 7.30 4.44 16.07; P50 10.25 7.39 16.10; P52 10.26 1.62 15.81; P53 13.28 4.33 15.65; In60 8.83 2.97 17.58; In61 11.98 5.84 17.18; In63 11.67 0.15 17.30; In64 14.59 2.98 17.34; P65 12.04 2.70 19.96; P66 13.77 6.66 18.85; P68 13.32 1.35 18.91; P72 8.06 0.82 18.93; H77 12.39 4.06 19.90; F81 10.81 4.16 17.77; H82 12.11 2.44 21.34; F83 8.59 4.05 19.27; H84 10.64 2.71 19.75", "the path's end": "P49 7.29 4.44 16.02; P50 10.25 7.39 16.11; P52 10.26 1.64 15.82; P53 13.26 4.33 15.68; In60 8.79 3.01 17.59; In61 11.95 5.83 17.21; In63 11.68 0.15 17.28; In64 14.61 2.98 17.34; P65 12.10 2.59 19.96; P66 13.77 6.65 18.85; P68 13.39 1.29 18.88; P72 8.07 0.85 18.94; H77 12.35 3.97 19.89; F81 10.73 4.19 17.88; H82 12.20 2.36 21.35; F83 8.22 4.22 19.11; H84 10.71 2.49 19.78"}, "notes_on_the_results": {"doubts": ["The total spin changes between the path's end and the products apart. The crossing between the spin states wasn't calculated, and may lie higher or slow the step."]}, "run_times": ["search for the lowest product with the learned potential PET-MAD and D3(BJ), 2 runs (82 to 84 atoms): 203 to 290 s each on 16 vCPUs (AMD EPYC).", "r²SCAN+rVV10 relaxation, with the learned potential PET-MAD choosing the steps, 12 runs (80 to 84 atoms): 49 to 693 s each on 16 vCPUs (AMD EPYC, Intel Xeon).", "r²SCAN+rVV10 single point, with a search for lower electronic states, 15 runs (80 to 84 atoms): 141 to 492 s each on 16 vCPUs (AMD EPYC, AMD EPYC 9755, Intel Xeon, Intel Xeon 6975P-C).", "r²SCAN+rVV10 relaxation of a molecule in the DFT code, with the learned potential PET-MAD choosing the steps, 3 runs (2 to 4 atoms): 11 to 60 s each on 8 vCPUs (AMD EPYC, Intel Xeon).", "r²SCAN+rVV10 single point of a molecule in the DFT code, with a search for lower electronic states, 3 runs (2 to 4 atoms): 17 to 67 s each on 8 vCPUs (AMD EPYC, Intel Xeon).", "relaxations with the learned potential PET-MAD and D3(BJ), 2 runs (80 to 82 atoms): 78 to 158 s each on 8 vCPUs (AMD EPYC, Intel Xeon).", "search for the step's paths with the learned potential PET-MAD and D3(BJ) (84 atoms): 1,808 s on 16 vCPUs (AMD EPYC).", "starts for a second search with the learned potential PET-MAD and D3(BJ) (84 atoms): 135 s on 8 vCPUs (Intel Xeon).", "searches for saddles and their ends with a learned potential, and not DFT (84 atoms): 67 s on one shared H100.", "single points on a second search's paths with the learned potential PET-MAD and D3(BJ) (84 atoms): 107 s on 4 vCPUs (AMD EPYC).", "r²SCAN+rVV10 search for saddles and their ends in the DFT code, with the learned potential PET-MAD choosing the steps (84 atoms): 2,447 s on 16 vCPUs (Intel Xeon).", "first guesses at the step's saddles with the learned potential PET-MAD and D3(BJ) (84 atoms): 230 s on 16 vCPUs (AMD EPYC).", "relaxations with a learned potential, and not DFT (80 atoms): 12 s on one shared H100.", "checks of the proposed structures with the learned potential PET-MAD and D3(BJ) (84 atoms): 36 s on 8 vCPUs (AMD EPYC).", "rev-vdW-DF2 single point, with a search for lower electronic states, 2 runs (80 to 82 atoms): 173 to 278 s each on 16 vCPUs (AMD EPYC, Intel Xeon).", "RPBE single point, with a search for lower electronic states, 2 runs (80 to 82 atoms): 135 to 253 s each on 16 vCPUs (Intel Xeon).", "HSE06-D3(BJ) single point, with a search for lower electronic states, 2 runs (80 to 82 atoms): 916 to 2,008 s each on 16 vCPUs (Intel Xeon).", "rev-vdW-DF2 single point of a molecule in the DFT code, with a search for lower electronic states, 2 runs (2 to 4 atoms): 9 to 14 s each on 8 vCPUs (AMD EPYC).", "RPBE single point of a molecule in the DFT code, with a search for lower electronic states, 2 runs (2 to 4 atoms): 6 to 8 s each on 8 vCPUs (AMD EPYC).", "HSE06-D3(BJ) single point of a molecule in the DFT code, with a search for lower electronic states, 2 runs (2 to 4 atoms): 12 to 14 s each on 8 vCPUs (AMD EPYC).", "rev-vdW-DF2 single points on 4 structures in the DFT code, with a search for lower electronic states (84 atoms): 1,469 s on 16 vCPUs (Intel Xeon).", "RPBE single points on 4 structures in the DFT code, with a search for lower electronic states (84 atoms): 390 s on 16 vCPUs (AMD EPYC).", "HSE06-D3(BJ) single points on 4 structures in the DFT code, with a search for lower electronic states (84 atoms): 3,329 s on 32 vCPUs (AMD EPYC 9755).", "r²SCAN+rVV10 force constants by finite differences in the DFT code, 5 runs (80 to 84 atoms): 1,862 to 5,948 s each on 16 vCPUs (AMD EPYC, Intel Xeon).", "r²SCAN+rVV10 force constants by finite differences in the DFT code, 2 runs (2 to 4 atoms): 25 to 52 s each on 8 vCPUs (AMD EPYC)."]}